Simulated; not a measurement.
{"formula": "ZrNiRuIn", "space_group": "F-43m", "property": "relaxed structure and formation energy", "method": {"name": "r²SCAN", "program": "dft", "known_error": "On magnetic metals in our tests, it missed measured formation enthalpies by 0.08 eV per atom and volumes by 2% on average. Its competing phases and elements may have used any of our builds. Put on one zero, their energies agreed within 0.13 meV per atom in nine of ten, but about one magnetic run in fifty ended in another state."}, "notes": ["A learned potential took the relaxation's first steps, and DFT finished it. No distortion of lower symmetry was looked for, except any that an order of spins or orbitals brings, so the crystal may be unstable against one.", "The hull is built from a list of measured and predicted phases of these elements, in the same method. Most of those were relaxed by a learned potential and then loosely by DFT, which in a few left the potential's cell as it was.", "In our tests the cohesive energies of 22 transition metals missed by 0.4 eV per atom on average, and a compound carries its elements' errors in proportion.", "The states at the Fermi level are averaged over about 0.1 eV.", "Our list of phases has no other structure of this formula, so none was compared."], "caution": "Some of these results are doubtful; see the notes after them.", "structure": {"cell": {"a": 6.389}, "sites": [["Zr", "4a", 0, 0, 0], ["Ni", "4c", 0.25, 0.25, 0.25], ["Ru", "4d", 0.75, 0.75, 0.75], ["In", "4b", 0.5, 0.5, 0.5]], "relaxed_in": "r²SCAN", "before_relaxation": {"source": "a calculated one from the Open Quantum Materials Database", "space_group": "F-43m", "cell": {"a": 6.379}, "sites": [["Zr", "4a", 0, 0, 0], ["Ni", "4c", 0.25, 0.25, 0.25], ["Ru", "4d", 0.75, 0.75, 0.75], ["In", "4b", 0.5, 0.5, 0.5]]}}, "values": {"formation_energy_eV_per_atom": -0.404, "energy_above_hull_meV_per_atom": 80, "cohesive_energy_eV_per_atom": 5.16, "band_gap_eV": 0.0, "states_at_fermi_level_per_eV_per_atom": 0.59, "unenhanced_sommerfeld_coefficient_mJ_per_K2_per_mol_of_atoms": 1.4, "density_g_per_cm3": 9.32, "volume_Å3_per_atom": 16.3, "magnetic_order": "ferromagnetic", "kind_of_order_is_decided_in_this_method": false, "net_moment_μB_per_formula_unit": 0.79, "dimensions_of_bonding": 3, "is_polar": false, "nearest_neighbours_Å": {"Ni–In": 2.77, "Ru–In": 2.77, "Zr–Ni": 2.77}, "neighbours": {"Zr": "4 Ni at 2.77 Å, 4 Ru at 2.77 Å and 6 In at 3.19 Å", "Ni": "4 Zr at 2.77 Å, 4 In at 2.77 Å and 6 Ru at 3.19 Å", "Ru": "4 In at 2.77 Å, 4 Zr at 2.77 Å and 6 Ni at 3.19 Å", "In": "4 Ni at 2.77 Å, 4 Ru at 2.77 Å and 6 Zr at 3.19 Å"}, "lowest_mixture_of_other_formulas": [{"formula": "Zr3Ru4In", "space_group": "R-3m", "share_of_atoms": 0.5, "formation_energy_eV_per_atom": -0.633, "structure_is_from": "Alexandria"}, {"formula": "Ni2In3", "space_group": "P-3m1", "share_of_atoms": 0.208, "formation_energy_eV_per_atom": -0.223, "structure_is_from": "the Materials Project"}, {"formula": "ZrNi4In", "space_group": "F-43m", "share_of_atoms": 0.208, "formation_energy_eV_per_atom": -0.382, "structure_is_from": "the Materials Project"}, {"formula": "ZrNiIn", "space_group": "Pmma", "share_of_atoms": 0.083, "formation_energy_eV_per_atom": -0.497, "structure_is_from": "Alexandria"}], "energy_above_that_mixture_meV_per_atom": 80}, "notes_on_the_results": {"notes": ["The formation energy is relative to ω-Zr (lower in r²SCAN than its usual form), ferromagnetic fcc Ni, hcp Ru and tetragonal In.", "The magnetic order is undecided, since the lowest states are too close to rank with confidence. DFT often gives a metal weak moments that the real one lacks, so this one's may not be real."]}, "run_times": {"relaxation_and_ground_state": ["The learned potential PET-OMat, first guess at the structure, which DFT may not use (4 atoms): 15 s on 4 vCPUs (Intel Xeon).", "r²SCAN single point, 9 runs: from 3 s (4 atoms, 8×8×8 k-mesh, light settings) to 51 s (16 atoms, 128 k-points, spin-polarised, light settings) on 4 vCPUs (Intel Xeon), summing to 3.1 min.", "r²SCAN single point (16 atoms, 864 k-points, spin-polarised): 1.7 min on 16 vCPUs (Intel Xeon).", "r²SCAN relaxation, 2 runs (4 atoms): 13 s (8×8×8 k-mesh, 6 steps) and 24 s (15×15×15 k-mesh, 4 steps) on 4 vCPUs (Intel Xeon).", "r²SCAN relaxation, 5 runs (spin-polarised): from 12 s (4 atoms, 15×15×15 k-mesh, 2 steps) to 3.6 min (16 atoms, 864 k-points, 7 steps) on 16 vCPUs (Intel Xeon), summing to 7.5 min.", "r²SCAN single point, 3 runs (spin-polarised, light settings): from 13 s (4 atoms, 8×8×8 k-mesh) to 46 s (8 atoms, 256 k-points) on 4 vCPUs (Intel Xeon), summing to 1.7 min.", "r²SCAN single point with band energies (4 atoms, 3,456 k-points, bands at 132 k-points, spin-polarised): 45 s on 4 vCPUs (Intel Xeon).", "Together these used 2.9 vCPU-hours."]}}